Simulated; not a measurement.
{"formula": "CoSb3", "space_group": "Im-3", "property": "relaxed structure and ground state", "method": {"name": "vdW-DF3-opt2", "program": "VASP 6.6.1", "in_general": "The crystal is relaxed with density functional theory in VASP, a plane-wave PAW code, using vdW-DF3-opt2, a nonlocal van der Waals functional, with spin. DFT starts from a learned potential's guess (PET-MAD or PET-OMat) where that lies near the starting structure, and from the starting structure too where the guess goes far. A few collinear magnetic orders are tried wherever a moment survives, and the relaxation keeps the starting symmetry unless such an order lowers it. All this is at 0 K, for perfectly ordered crystals, without zero-point energy, spin–orbit coupling or a Hubbard U. VASP gives the energies, forces and stresses, and our own optimiser moves the atoms and the cell, with the stress corrected for the finite cutoff."}, "structure": {"cell": {"a": 9.069}, "sites": [["Co", "8c", 0.25, 0.25, 0.25], ["Sb", "24g", 0, 0.1592, 0.3332]], "relaxed_in": "vdW-DF3-opt2", "starting_structure": "a measured one from the Crystallography Open Database", "before_relaxation": {"space_group": "Im-3", "cell": {"a": 9.035}, "sites": [["Co", "8c", 0.25, 0.25, 0.25], ["Sb", "24g", 0, 0.1602, 0.3351]]}}, "values": {"volume_Å3_per_atom": 23.31, "density_g_per_cm3": 7.56, "formation_energy_eV_per_atom": -0.173, "band_gap_eV": 0.15, "least_direct_gap_eV": 0.15, "magnetic_order": "none"}, "measured": ["Measured at an unlisted temperature: a = 9.035 Å (Acta Chemica Scandinavica A 28, 99, 1974; COD 9015513). The relaxed volume is 1.1% larger. In the measured cell, the relaxed fractional coordinates put every atom within 0.02 Å of its measured place."], "notes_on_the_results": {"notes": ["Relaxed CoSb₃: space group Im-3, 16 atoms in the primitive cell, 23.31 Å³ per atom, 7.56 g/cm³", "Neighbours: Co has 6 Sb at 2.53 Å [octahedron, angles 86 to 94°]. Sb has 2 Co at 2.53 Å (128° apart) and 2 Sb at 2.89 and 3.03 Å.", "Formation energy: −0.173 eV per atom, from ferromagnetic hcp Co (space group P6_3/mmc) and rhombohedral Sb (space group R-3m).", "Magnetism: no moments survive from a start with parallel spins.", "Band gap (vdW-DF3-opt2): 0.15 eV, direct, at Γ."]}, "run_times": {"this_calculation": ["VASP, vdW-DF3-opt2 single point, 4 runs (16 atoms): from 51 s (3×3×3 k-mesh, light settings) to 2.5 min (3×3×3 k-mesh, spin-polarised, light settings) on 32 vCPUs, summing to 7.4 min.", "The learned potential PET-OMat, finite-difference Hessian to precondition DFT's relaxation (16 atoms): 11 s on 4 vCPUs (AMD EPYC).", "VASP, vdW-DF3-opt2 relaxation (16 atoms, 4×4×4 k-mesh, 3 steps): 4.4 min on 32 vCPUs (AMD EPYC).", "VASP, vdW-DF3-opt2 single point with band energies (16 atoms, 4×4×4 k-mesh, bands at 42 k-points): 7.7 min on 32 vCPUs (Intel Xeon).", "Together these used 10 vCPU-hours."]}}